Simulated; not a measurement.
{"material": "amorphous Si₆₆Zn₃₄ oxide", "nominal_atomic_percent": {"O": 62.41, "Si": 24.81, "Zn": 12.78}, "how_its_cells_were_made": "The learned potential PET-MAD-S 1.6 cooled 6 melts of about 101 atoms (starting temperature 3700 to 4300 K) at 81 to 95 K/ps, with its pressure corrected to DFT's, to 45% of their starting temperature, and then to 300 K in a few ps. VASP, in r²SCAN+rVV10 without spin, then relaxed each glass's atoms and volume at 0 K. Springs kept the hot anions from pairing. So fast a quench leaves more disorder than a real glass has, and the composition may really crystallise or unmix.", "cell": "Number 5 of 6. One cell's values scatter about the glass's.", "atoms_in_the_cell": {"O": 63, "Si": 25, "Zn": 13}, "structure": {"method": "A learned potential's quench, last relaxed in r²SCAN+rVV10 by our DFT code.", "cubic_cell_side_angstrom": 11.394, "positions_angstrom": {"O": [[3.13, 3.66, 6.61], [1.75, 9.76, 8.53], [0.15, 1.46, 3.2], [7.94, 4.9, 3.22], [9.46, 7.11, 4.72], [10.39, 11.16, 1.74], [10.13, 6.74, 1.34], [0.51, 7.15, 10.06], [4.67, 4.86, 4.79], [6.49, 6.6, 7.3], [8.98, 9.0, 0.68], [4.96, 2.33, 5.29], [3.05, 0.21, 10.09], [2.76, 0.92, 5.58], [7.9, 4.66, 8.45], [10.99, 2.26, 0.7], [0.14, 8.95, 1.08], [8.45, 0.26, 11.23], [5.63, 4.11, 7.16], [0.77, 2.44, 6.15], [5.73, 9.07, 6.8], [1.35, 4.49, 4.81], [1.79, 0.93, 8.01], [0.91, 4.77, 7.47], [10.43, 8.88, 7.97], [5.21, 0.9, 0.14], [7.76, 8.64, 8.4], [2.97, 7.93, 10.59], [8.68, 6.64, 10.64], [7.59, 2.56, 4.41], [5.23, 8.0, 9.11], [8.93, 10.99, 8.6], [4.05, 10.89, 7.82], [9.03, 1.95, 2.36], [0.51, 11.13, 5.98], [10.62, 10.5, 10.55], [6.59, 4.87, 0.44], [3.89, 0.85, 3.29], [10.43, 9.51, 4.27], [0.61, 7.78, 5.64], [6.88, 0.48, 2.75], [10.08, 1.68, 9.73], [2.48, 5.31, 10.4], [5.29, 7.22, 0.17], [5.88, 7.27, 4.36], [1.46, 6.68, 1.04], [4.46, 9.7, 2.87], [5.05, 11.06, 5.35], [9.88, 3.86, 4.74], [0.34, 7.39, 3.26], [8.8, 3.54, 11.29], [2.03, 10.23, 3.39], [5.1, 5.8, 2.36], [3.01, 11.09, 1.09], [8.68, 9.85, 6.27], [7.44, 7.07, 1.6], [4.78, 9.76, 11.0], [7.68, 4.88, 5.77], [8.95, 0.25, 4.39], [11.04, 4.16, 10.14], [7.8, 9.28, 3.83], [3.16, 9.25, 6.0], [3.28, 6.89, 3.96]], "Si": [[4.56, 8.23, 10.56], [10.22, 2.92, 10.79], [8.99, 9.55, 7.82], [4.08, 11.22, 11.27], [4.78, 6.21, 3.9], [0.18, 7.43, 1.65], [10.3, 9.94, 0.68], [8.9, 10.05, 4.71], [4.61, 3.77, 5.96], [10.8, 7.9, 4.56], [6.33, 8.06, 7.92], [6.06, 6.22, 1.15], [1.92, 6.72, 10.84], [8.76, 7.38, 0.68], [6.97, 5.05, 7.22], [2.66, 11.1, 8.64], [8.04, 1.3, 3.53], [1.41, 0.98, 6.45], [8.34, 4.04, 4.55], [4.19, 1.0, 4.87], [9.43, 0.21, 9.98], [3.32, 10.87, 2.63], [4.47, 10.02, 6.53], [10.51, 1.38, 1.95], [1.56, 3.91, 6.32]], "Zn": [[6.89, 0.55, 0.76], [0.02, 3.06, 4.25], [6.17, 10.1, 3.5], [3.23, 8.75, 4.15], [7.56, 4.81, 10.22], [0.42, 11.04, 4.01], [0.24, 8.99, 9.44], [7.71, 7.04, 4.07], [1.16, 9.32, 6.69], [1.38, 4.48, 9.21], [1.61, 6.33, 4.65], [10.36, 5.96, 10.07], [8.11, 4.08, 1.57]]}}, "density": {"method": "The volume that VASP's r²SCAN+rVV10 gave after the learned potential's quench.", "known_error": "It was 4% from the measured density (root mean square) in 45 oxide glasses and dense films.", "g_per_cm3": 2.87}, "thermal_conductivity": {"method": "Calculated by the harmonic theory of Allen and Feldman, in r²SCAN+rVV10 without spin, by our plane-wave PAW DFT code. That relaxed the cell's atoms again at its volume, to 0.003 eV/Å, and found its force constants by perturbation theory, at 500 eV and Γ. They were interpolated to 4×4×4 wavevectors, with the long-ranged forces of the Born charges. A mode's diffusivity sums its couplings to the others by the heat flux, and we gave that sum's delta function a Gaussian's standard deviation of 1.4 meV, which is four spacings of the lower half of the modes. The modes have Bose–Einstein statistics, and the structure is frozen at every temperature. Anharmonicity, the long free paths of sound waves, any electrons' heat and a film's interfaces are left out.", "known_error": "It usually reads low, and it failed its check on films. For about 55 bulk oxide glasses at room temperature, it gave a median 0.8 of the measured value, and 0.65 to 1.1 for eight in ten. About a quarter of those were measured as diffusivities, which we multiplied by our own heat capacities. For 19 oxide and nitride films the median was 0.8 too, but that range was 0.5 to 1.6, and it predicted the changes between one laboratory's films no better than assuming none. In–Zn and In–Ga–Zn oxides read 0.45 to 0.75, and no oxide of Hf or Zr could be checked. Other temperatures are nearly unchecked, and the cold values can be much lower still, as Si₃N₄'s was at 100 K.", "cautions": ["Some of these results are doubtful; see the notes after them."], "at_300_k_w_per_m_k": 0.703, "along_x_y_and_z_at_300_k_w_per_m_k": [0.636, 0.697, 0.778], "by_temperature_w_per_m_k": {"100 K": 0.411, "150 K": 0.526, "200 K": 0.604, "250 K": 0.661, "300 K": 0.703, "400 K": 0.763, "500 K": 0.801, "600 K": 0.825}, "notes_on_the_results": {"cautions": ["In this cell, some interpolated modes away from Γ are imaginary, and are left out."]}}, "dielectric_response": {"method": "Perturbation theory in r²SCAN+rVV10 by our DFT code, on a shifted 2×2×2 mesh, with the ions' part from the harmonic modes at Γ. One soft mode can dominate that part in a cell.", "known_error": "These weren't themselves checked against measurements. In 356 oxide cells both constants were a median 2% above those of a method in VASP, whose static constant erred by about 25% against measured oxides. That one was 1.6 to 1.8 times too high for five of nine films with much La or Zr, and only 0.4 to 0.6 of the four highest measured constants, those of Nb₂O₅, SrTa₂O₆, LaLuO₃ and a bismuth borate.", "electronic_dielectric_constant": 2.4, "static_dielectric_constant": 6.46, "mean_born_charges_e": {"O": -1.66, "Si": 3.16, "Zn": 1.96}}, "run_times": ["r²SCAN+rVV10 relaxation, perturbation theory with a field and Allen–Feldman sums in our DFT code (101 atoms): 489 s on 16 vCPUs (AMD EPYC)."]}